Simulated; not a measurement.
{"formula": "YSi2", "space_group": "I4_1/amd", "property": "dilute substitutional solute", "of": {"solute": "Ge"}, "method": {"name": "r²SCAN supercell, relaxed in a fixed cell and corrected for its strain", "program": "dft", "known_error": "In pure non-magnetic metals, plain r²SCAN missed 22 measured heats of solution by 0.13 eV on average and up to 0.5, 32 changes of volume by 0.6 Å³ and up to 3.8, with transition metals' the worst, and 18 bindings with a vacancy by 0.07 eV and up to 0.2, and all three heats at saturation were 0.3 to 0.7 eV too high; no compound was checked."}, "notes": ["One atom of Ge took the place of one of Si or Y in a supercell of 54 atoms that repeats every 11.1 Å, and the atoms were relaxed in the fixed cell. Each of two unlike sites was calculated.", "No site between the atoms was calculated. Each relaxation kept its starting symmetry, so a lower form with less would have been missed. Zero-point motion and the entropy of vibrations are left out.", "Only the kinds of vacancy beside the solute were calculated, and the host's commonest may be another."], "caution": "The crystal's structure or ground state is in some doubt; see the notes after the results.", "values": {"replaces": "Si", "heat_of_solution_from_its_element_eV": 0.12, "chemical_potential_of_the_replaced_atom_for_that_heat_from_its_element_eV": 0.0, "heat_of_solution_at_saturation_eV": 0.21, "change_of_volume_Å3_per_solute_atom": 3.7, "strongest_binding_with_a_neighbouring_vacancy_eV": 0.34, "that_vacancy_is_of": "Si"}, "structure": {"origin_choice": 2, "cell": {"a": 4.01, "c": 14.324}, "sites": [["Y", "4a", 0, 0.75, 0.125], ["Si", "8e", 0, 0.25, 0.2922]], "relaxed_in": "r²SCAN", "starting_structure": "a calculated one from the Materials Project"}, "ground_state": {"method": "r²SCAN", "program": "dft", "energy_above_hull_meV_per_atom": 78, "magnetic_order": "none"}, "notes_on_the_results": {"notes": ["Its heat of solution on Si is 0.12 eV, counted from Ge (space group Fd-3m). That is for the growth of the host that favours the solute most, with a chemical potential, counted from the element at 0 K, of 0.00 eV for Si, in equilibrium with solid Y₃Si₅ from our own calculations. It would be 2.37 eV on Y, in the growth that favours each. At saturation the heat on Si is 0.21 eV, with chemical potentials, counted from the elements at 0 K, of −0.09 eV for Ge and 0.00 eV for Si, in equilibrium with elemental Si and solid Y₂Ge₃ from our own calculations. That heat depends on how stable solid Y₂Ge₃ really is, for which only a predicted structure was used. The higher that is, the less dissolves. The host lies 78 meV per atom above its competing phases, which set the chemical potentials. Its own atoms' are on average that much higher, and one element's may be several times that, which would shift the heats.", "Relaxing moves the nearest atoms: 3 Si by 0.07 Å outwards on average. By the cell's stress and the host's bulk modulus, each atom of Ge would swell the crystal by 3.7 Å³, or 19% of a mean atom's volume. No moment was put on the solute.", "Its binding energy with a vacancy of Si at 2.34 Å is 0.34 eV, so they attract. There the Ge, which is on Si, moves 0.53 Å towards the empty site, which is 23% of the way. With other neighbours it is 0.31 eV for Si at 2.37 Å. Each is counted from the solute and the vacancy in cells of their own, with every cell corrected for its strain.", "The remaining notes are on the crystal's structure and ground state.", "Learned potentials relaxed some other structures of this formula and put them higher, and DFT didn't calculate them, so one may still be lower."]}, "run_times": {"this_property": ["Choice of a supercell: 2 s on 16 vCPUs (Intel Xeon).", "r²SCAN single point, 3 runs (6 atoms, 1,152 k-points): 6 to 14 s each on 4 vCPUs, summing to 32 s.", "r²SCAN single point, 5 runs (128 k-points): from 44 s (54 atoms) to 1.7 min (53 atoms) on 16 vCPUs (AMD EPYC), summing to 6.1 min.", "r²SCAN relaxation in a fixed cell, 10 runs (16 k-points): from 19 s (54 atoms, 4 steps) to 35 s (54 atoms, 5 steps) on 16 vCPUs (AMD EPYC), summing to 4.5 min.", "Together these used 2.9 vCPU-hours.", "Its runs, timed or not, include those on the perfect crystal, but not any shared ones behind its elements' energies and its competing phases."]}}